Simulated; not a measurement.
{"title": "The binding of Ru–O pairs in Al", "host": {"structure": "face-centred cubic", "space_group": "Fm-3m (225)", "sites_in_the_supercell": 108, "its_shortest_side_Å": 12.0}, "method": "Plane-wave PAW DFT in VASP 6.6.1, at 0 K and with no zero-point energy, in one periodic supercell of the ideal crystal. The learned potential PET-MAD proposed starts, and r²SCAN relaxed them. PBEsol and RPBE are single points on those structures, scaled to each one's own volume, and might themselves prefer others. r²SCAN is corrected to a denser k-mesh, on which the other two ran self-consistently. All three share r²SCAN's correction for elastic images. Relaxations were at a fixed lattice, at 420 eV on a 2×2×2 shifted mesh. The pairs' began shaken, and any symmetry that they nearly ended with was then made exact. The guests' values are from final single points at 500 eV, on a 4×4×4 shifted mesh in r²SCAN, with Gaussian smearing of 0.2 eV extrapolated to none. The denser mesh is 6×6×6 shifted, with r²SCAN's density held, so VASP warns of its stress and forces, which aren't used. For the binding at 2.23, 3.37 and 4.35 Å, the pair and its lone guests were relaxed further, on forces corrected to those final settings, wherever that lowered them. The potential relaxed 35 placings of the pair, and r²SCAN 3 of those: the nearest few, and the potential's lowest. So a lower form, or a bound one further apart, can have been missed. Sites are compared without the correction for images, with a replaced atom going to the bulk. Alone, Ru was first relaxed without spin, and then given a starting moment in the final point. No lone moment over 0.15 μB lasted, and the pairs ran without spin. A run with spin began with a few cycles of PBEsol+U, which aren't meant to converge, so that its moments started full. No value has a U.", "definitions": "A binding energy is the total energy of the two lone guests' cells, less that of the pair's cell and the perfect one, so it's positive where they attract. It's corrected for each cell's elastic energy with its periodic images, by point dipoles in an anisotropic continuum, from r²SCAN's stresses and stiffness in all three methods. Each guest is on the site that r²SCAN found lowest for it alone, of those listed as tried, and may shift in a pair. Only the lowest place of each sort is given, and another, such as a second kind of void, can lie within 0.03 eV. The host lacks only the atoms that the guests replace. No further vacancy, antisite or third guest takes part, and nothing precipitates, though any of those may lie far lower. Spins are collinear, with no spin–orbit coupling. A relaxation volume is that by which the free crystal would swell, and a moment is that in the atom's own sphere. A guest's neighbours are the host's atoms up to 0.35 Å beyond its nearest. A lone guest's offset of under 0.1 Å from its site may only be left from a shaken start.", "lab_check": "Pairs of a substitutional and an interstitial guest missed our mark against measurements. For O with Ti, V and Ta in Nb, r²SCAN binds too weakly by 0.19, 0.14 and 0.24 eV (27, 25 and 80%), so its mean error is 37% of their mean binding, where the mark was 30%. The signs and the order are right. Those measurements (Lauf and Altstetter, Acta Metall. 27, 1979) rest on a model of trapping in alloys of a few per cent. No other host, and no interstitial but O, was checked.", "known_errors": "The cell's size is probably the largest error. Going from 108 to 256 atoms moved r²SCAN's binding energy of the closest pair by 0.004 eV (2%) for Al–Al in Cu and 0.005 (10%) for Cu–Cu in Al, but by 0.08 (48%) for Ti–O in Al, whose greatest fell by 0.06 (60%). So one of under about 0.1 eV may be the cell's, even where the methods agree. Relaxing at the coarser settings can leave 0.02 eV, which is 20% of a weak binding of 0.1 eV. In five cases, denser meshes moved r²SCAN's by up to 0.024 eV (at most 14% of a case's largest), and the other two methods', with the shared correction, by up to 0.04 (at most 42%). In two, a higher cutoff with harder datasets moved them by up to 0.008 eV (5%). Those tests moved a lone guest's relaxation volume by up to 1.3 Å³ (20%). A harder search with the same potential, from another seed, found no lower pair in 6 of 6 cases. All these tests were in Al or Cu, but for one of the self-consistent mesh in Mo. Halving the smearing moves a binding energy by 0.005 eV on average (5% of a weak one), and by up to 0.025. No second code has repeated these values.", "host's_volume_per_atom_Å³": {"r²SCAN": 15.85, "PBEsol": 16.19, "RPBE": 16.76}, "lone_guests_in_r²SCAN": {"Ru": {"site": "in place of Al", "neighbours_Å": "12 Al at 2.74", "off_its_site_Å": 0.0, "Bader_charge": -3.42, "moment_μB": 0.0, "relaxation_volume_Å³": -8.4, "principal_elastic_dipoles_eV": [-4.9, -4.9, -4.9]}, "O": {"site": "between the sites", "other_sites_tried_eV_above_it": {"off-centre in a vacancy of Al": 0.64}, "neighbours_Å": "4 Al at 1.86", "Bader_charge": -1.86, "relaxation_volume_Å³": 8.7, "principal_elastic_dipoles_eV": [5.0, 5.0, 5.0]}}, "pairs": [{"distance_Å": 2.23, "binding_energy_eV": {"r²SCAN": -0.728, "PBEsol": -0.706, "RPBE": -0.672}, "of_which_the_corrections_eV": {"for_images": -0.014, "r²SCAN's_to_the_densest_mesh": 0.127}, "r²SCAN": {"shared_neighbours": 0, "change_in_relaxation_volume_Å³": 3.8, "host's_largest_move_Å": 0.13, "Ru": {"neighbours_Å": "3 Al at 2.54, 6 Al at 2.76", "off_its_site_Å": 0.37, "Bader_charge": -3.04}, "O": {"neighbours_Å": "3 Al at 1.81", "Bader_charge": -1.72}}}, {"distance_Å": 3.37, "binding_energy_eV": {"r²SCAN": 0.066, "PBEsol": 0.043, "RPBE": 0.033}, "of_which_the_corrections_eV": {"for_images": -0.016, "r²SCAN's_to_the_densest_mesh": 0.072}, "r²SCAN": {"shared_neighbours": 2, "host's_largest_move_Å": 0.16, "Ru": {"neighbours_Å": "5 Al at 2.73, 2 Al at 2.74, 2 Al at 2.76, 2 Al at 2.77, 1 Al at 2.78", "off_its_site_Å": 0.03, "Bader_charge": -3.33}, "O": {"neighbours_Å": "1 Al at 1.85, 3 Al at 1.86", "Bader_charge": -1.86}}}, {"distance_Å": 4.35, "binding_energy_eV": {"r²SCAN": 0.001, "PBEsol": -0.008, "RPBE": -0.012}, "of_which_the_corrections_eV": {"for_images": -0.016, "r²SCAN's_to_the_densest_mesh": 0.09}, "r²SCAN": {"shared_neighbours": 1, "host's_largest_move_Å": 0.17, "Ru": {"neighbours_Å": "1 Al at 2.68, 3 Al at 2.73, 2 Al at 2.74, 2 Al at 2.75, 2 Al at 2.76, 2 Al at 2.77", "off_its_site_Å": 0.03, "Bader_charge": -3.3}, "O": {"neighbours_Å": "2 Al at 1.86, 2 Al at 1.87", "Bader_charge": -1.86}}}], "greatest_binding_energy_of_these_eV": {"r²SCAN": 0.066, "PBEsol": 0.043, "RPBE": 0.033}, "the_methods'_agreement": {"the_closest_form": "repels in r²SCAN, PBEsol and RPBE", "each_method's_lowest_form": "attracts in r²SCAN, PBEsol and RPBE", "methods_that_prefer_another_form_than_r²SCAN's_by_over_0.02_eV": "none"}, "pairing_constant": {"about": "The number of pairs over the product of the lone guests' numbers, all three counted per host atom, in a dilute solution at equilibrium. It's summed over the listed forms that bind, each by its number of orientations, and has no vibrational or magnetic entropy, so it's good only to an order of magnitude at best. It's less sure where a lone guest rattles on its site, as F does in Cu, whose 24 orientations could as well count as one. The guests may not move fast enough to reach it.", "log10_at_100_°C": {"r²SCAN": 2.0, "PBEsol": 1.7, "RPBE": 1.5}, "log10_at_400_°C": {"r²SCAN": 1.7, "PBEsol": 1.4, "RPBE": 1.3}}, "atoms_near_r²SCAN's_lowest_pair_Å": "Ru 0.00 0.00 0.00; O 1.02 1.02 -3.05; Al 2.09 2.09 -4.10; Al -0.06 -0.06 -4.11; Al 2.00 -0.04 -1.87; Al -0.04 2.00 -1.87; Al -1.93 -1.93 -0.02; Al -1.94 0.01 1.92; Al 0.01 -1.94 1.92; Al 1.95 0.01 1.92; Al 0.01 1.95 1.92; Al -1.96 1.95 0.00; Al 1.95 -1.96 0.00; Al -1.95 0.01 -1.96; Al 0.01 -1.95 -1.96; Al 1.96 1.96 0.00; Al -1.99 1.99 -3.99; Al 0.02 4.01 -4.01; Al 4.01 0.02 -4.01; Al 1.99 -1.99 -3.99; Al 1.99 4.00 -2.01; Al 4.00 1.99 -2.01; Al 2.01 0.01 -6.03; Al 0.01 2.01 -6.03", "doubts": ["Some of these results are doubtful; see the notes after them."], "notes_on_the_results": {"doubts": ["At 3.37 and 4.35 Å, the correction to the densest mesh is over half the size of r²SCAN's binding energy, and a denser one could change it again. The methods share that mesh, so their agreement doesn't test it."]}, "run_times": ["a reference's energy against its size, by r²SCAN in VASP (1 atoms): 53 s on 32 vCPUs (AMD EPYC).", "a reference's energy against its size, by PBEsol in VASP (1 atoms): 31 s on 32 vCPUs (AMD EPYC).", "a reference's energy against its size, by RPBE in VASP (1 atoms): 35 s on 32 vCPUs (AMD EPYC).", "a relaxation by r²SCAN at the quick settings, in VASP, 15 runs (108 to 109 atoms): 159 to 943 s each on 32 vCPUs (AMD EPYC, Intel Xeon).", "the strained host, for its stiffness, by r²SCAN in VASP, 6 runs (1 atoms): 191 to 357 s each on 32 vCPUs (AMD EPYC).", "tests of the perfect cell for a distortion and a moment, by r²SCAN in VASP (108 atoms): 1,274 s on 32 vCPUs (AMD EPYC).", "a single point by r²SCAN at the final settings, and on a denser mesh with its density held, in VASP, 12 runs (108 to 109 atoms): 702 to 6,106 s each on 32 vCPUs (AMD EPYC, Intel Xeon).", "a search with the learned potential PET-MAD, 6 runs: 48 to 153 s each on 8 vCPUs (AMD EPYC, Intel Xeon).", "a single point by PBEsol at the final settings, in VASP, 8 runs (108 to 109 atoms): 220 to 2,759 s each on 32 vCPUs (AMD EPYC, Intel Xeon).", "a single point by RPBE at the final settings, in VASP, 8 runs (108 to 109 atoms): 303 to 2,517 s each on 32 vCPUs (AMD EPYC, Intel Xeon)."]}